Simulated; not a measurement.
{"formula": "NaLa(SO4)2", "space_group": "P-1", "property": "pair of antisites", "of": {"defect": "La and Na on each other's sites", "charge": 0}, "method": {"name": "r²SCAN supercell, relaxed in a fixed cell", "program": "dft", "known_error": "It wasn't checked against measurement; in our tests larger cells changed it by up to 0.52 eV, and may change it by more where the two atoms aren't neighbours or leave their sites."}, "notes": ["Two nearby atoms of unlike elements, from among La and Na, were exchanged in a supercell of 96 atoms that repeats every 10.8 Å, and all atoms were relaxed in the fixed cell.", "Only the neutral defect was calculated, though in a crystal with a gap a charged one may cost less.", "The remaining notes are on the crystal's structure and ground state.", "The gap in r²SCAN is typically 20 to 30% too narrow, by our tests."], "caution": "The crystal's structure or ground state is in some doubt; see the notes after the results.", "values": {"energy_to_exchange_two_nearby_atoms_eV": 0.68}, "structure": {"cell": {"a": 6.449, "b": 6.757, "c": 7.083, "alpha": 87.47, "beta": 88.37, "gamma": 77.68}, "sites": [["Na", "2i", 0.0812, 0.211, 0.1514], ["La", "2i", 0.3787, 0.2719, 0.6769], ["S", "2i", 0.1219, 0.7018, 0.3382], ["S", "2i", 0.3953, 0.8003, 0.8241], ["O", "2i", 0.013, 0.6224, 0.186], ["O", "2i", 0.0389, 0.2374, 0.5106], ["O", "2i", 0.2208, 0.8699, 0.2703], ["O", "2i", 0.2291, 0.9786, 0.8718], ["O", "2i", 0.3037, 0.542, 0.4087], ["O", "2i", 0.2965, 0.6273, 0.7967], ["O", "2i", 0.4398, 0.2515, 0.0313], ["O", "2i", 0.5019, 0.1365, 0.3548]], "relaxed_in": "r²SCAN", "starting_structure": "a calculated one from the Materials Project"}, "ground_state": {"method": "r²SCAN", "program": "dft", "energy_above_hull_meV_per_atom": 0, "magnetic_order": "none"}, "notes_on_the_results": {"notes": ["The cheapest pair is La–Na (3.87 Å), whose exchange takes 0.68 eV.", "The mean distance to the atoms that were nearest to each site goes from 2.61 to 2.68 Å with Na on La's site (10 O, which end at 2.41 to 3.16 Å) and from 2.54 to 2.52 Å with La on Na's site (7 O). Those atoms are each site's nearest before the swap, and needn't be so afterwards.", "The crystal's gap in r²SCAN is 5.14 eV, and the swap leaves no level deep in it, and no free electrons or holes. Its empty levels lie down to about 0.1 eV under the conduction band, and its filled levels lie up to about 0.2 eV above the valence band.", "A learned potential (PET-OMat) gave DFT its first guesses, and found no other low minimum by pushing the atoms around this pair, leaving aside any in which it goes back. Also relaxed: La–Na (4.31 Å), 0.13 eV higher; La–Na (4.39 Å), 0.14 eV higher; La–Na (4.27 Å), 0.16 eV higher.", "The remaining notes are on the crystal's structure and ground state.", "Learned potentials relaxed some other structures of this formula and put them higher, and DFT didn't calculate them, so one may still be lower."]}, "run_times": {"this_property": ["The learned potential PET-OMat, relaxations of a supercell with an antisite pair (96 atoms, 4 defect positions): 2.5 min on 16 vCPUs (AMD EPYC).", "r²SCAN relaxation in a fixed cell, 5 runs (96 atoms, 8 k-points): from 37 s (5 steps) to 50 s (6 steps) on 16 vCPUs (AMD EPYC), summing to 3.5 min.", "r²SCAN single point, 12 runs: from 7 s (24 atoms, 72 k-points) to 57 s (96 atoms, 8 k-points, spin-polarised) on 16 vCPUs (AMD EPYC), summing to 8.9 min.", "r²SCAN single point (24 atoms, 32 k-points): 13 s on 4 vCPUs (AMD EPYC).", "Together these used 4.0 vCPU-hours.", "Its runs, timed or not, include those on the perfect crystal."]}}